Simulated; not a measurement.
{"formula": "TbAg(C2O4)(SO4)·H2O", "space_group": "C2/m", "property": "lattice thermal conductivity", "of": {"temperature_K": 300}, "method": {"name": "harmonic phonons by finite displacements in r²SCAN+rVV10", "program": "Our DFT code for the forces and phonopy 4.13 for the interpolation, with our own scripts for the force constants and sums", "known_error": "In our tests of r²SCAN, 11 of 136 crystals with a measured structure had an imaginary mode, and in 7 crystals whose lowest mode was at 20i to 73i cm⁻¹, VASP's lay within 9 cm⁻¹ of it."}, "notes": ["Wavevectors q are in the reciprocal axes of the conventional cell.", "Our tests of these vibrations against measurement had no crystal with a partly filled 4f shell in the core.", "The remaining notes are on the crystal's structure and ground state.", "Tb is calculated as trivalent, with its 4f electrons held in the core, so their moment and levels are left out. Its PAW file is pslibrary's, regenerated with an added f projector that was set by agreement with VASP.", "Tb's filled 4f level can really lie above the anions' bands, and narrow the gap greatly.", "r²SCAN+rVV10 puts Cu's and Ag's filled d levels too high, so such a compound's gap is typically 0.8 to 1.5 eV too narrow, and can close."], "caution": "Some of these results are doubtful; see the notes after them.", "structure": {"cell": {"a": 13.526, "b": 6.876, "c": 9.011, "beta": 116.12}, "sites": [["Ag", "4i", 0.0818, 0, 0.1665], ["Tb", "4i", 0.2444, 0, 0.7623], ["H", "4i", 0.3053, 0, 0.4813], ["H", "4i", 0.4179, 0, 0.6416], ["C", "4g", 0, 0.39, 0], ["C", "4i", 0.0182, 0, 0.4305], ["S", "4i", 0.3283, 0, 0.2031], ["O", "4i", 0.0557, 0, 0.7154], ["O", "4i", 0.1198, 0, 0.4723], ["O", "4i", 0.2561, 0, 0.0229], ["O", "4i", 0.3378, 0, 0.6006], ["O", "4i", 0.4441, 0, 0.238], ["O", "8j", 0.0896, 0.3083, 0.0892], ["O", "8j", 0.1986, 0.3274, 0.7217]], "relaxed_in": "r²SCAN+rVV10", "starting_structure": "a calculated one from the Materials Project"}, "values": {"conductivity_W_per_m_K": null}, "ground_state": {"method": "r²SCAN+rVV10", "program": "our DFT code", "energy_above_hull_meV_per_atom": 54, "magnetic_order_without_4f_moments": "none"}, "notes_on_the_results": {"notes": ["No conductivity was calculated, since the Boltzmann equation needs every phonon to be real.", "There are imaginary modes at 6 of the 6 wavevectors that were calculated. The lowest calculated mode is 245i cm⁻¹ at q = (1, 0, 1/2). It has 74% of its kinetic energy on H and 25% on O, and moves the atoms mostly along b. H moves furthest. So the crystal would distort at 0 K, unless zero-point motion prevents it. Heat can make such a structure stable, which harmonic phonons can't show."]}, "run_times": {"this_property": ["Our DFT code, r²SCAN+rVV10 single point, 247 runs: from 9 s (32 atoms, 48 k-points) to 49 s (64 atoms, 24 k-points) on 16 vCPUs, summing to 88 min.", "Our DFT code, r²SCAN DFPT permittivity and Born charges with their ground state (32 atoms, 30 k-points): 2.5 min on 16 vCPUs (AMD EPYC).", "phonopy, phonon spectrum and thermal properties from given force constants (32 atoms): 56 s on 4 vCPUs (Intel Xeon).", "phonopy, phonon density of states from given force constants (32 atoms): 21 s on 4 vCPUs (Intel Xeon).", "Together these used 24 vCPU-hours."]}}